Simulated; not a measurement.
{"formula": "PbYCuS3", "space_group": "Pnma", "property": "infrared spectrum", "method": {"name": "r²SCAN, from the harmonic vibrations at Γ and the Born charges", "program": "dft", "known_error": "In our tests of r²SCAN on 200 measured infrared and Raman lines of 41 crystals, half of the frequencies were within 1.6% and nine in ten within 7%, soft ones worst, but no intensity was compared with a measurement."}, "notes": ["By symmetry, the optical modes are 12Ag + 6B1g + 12B2g + 6B3g, seen in Raman spectra alone; 11B1u + 5B2u + 11B3u, seen in infrared spectra alone; and 6Au, seen in neither.", "Only a few kinds of bond are examined in naming a mode's motion, so it may also stretch others.", "The lines are at their harmonic, transverse frequencies. Stability away from Γ wasn't calculated. Intensities are areas, averaged over directions and for a mole of the formula as it's written. A relative one has the largest as 100, and is null where symmetry forbids the line. Brackets give the direction of the field that is absorbed. Only the main shares of the kinetic energy are given.", "The values leave out spin–orbit coupling.", "The remaining notes are on the crystal's structure and ground state.", "r²SCAN puts Cu's and Ag's filled d levels too high, so such a compound's gap is typically 0.6 to 1.1 eV too narrow, and can close.", "With spin–orbit coupling a gap in r²SCAN is usually too narrow, so it needn't be nearer the real one than the gap without."], "caution": "Some of these results are doubtful; see the notes after them.", "values": {"infrared_active_lines": 27, "strongest_line_cm-1": 182, "its_intensity_km_per_mol": 817, "total_intensity_km_per_mol": 3248, "highest_polar_longitudinal_frequency_cm-1": 306, "lines": [{"frequency_cm-1": 13, "symmetry": "B3g", "relative_intensity": null, "raman_active": true, "kinetic_energy": "Pb 99%"}, {"frequency_cm-1": 14, "symmetry": "B1g", "relative_intensity": null, "raman_active": true, "kinetic_energy": "Pb 99%"}, {"frequency_cm-1": 17, "symmetry": "Au", "relative_intensity": null, "raman_active": false, "kinetic_energy": "Pb 100%"}, {"frequency_cm-1": 20, "symmetry": "B2u (∥ b)", "relative_intensity": 24, "raman_active": false, "kinetic_energy": "Pb 53%, Y 21%, S 21%"}, {"frequency_cm-1": 31, "symmetry": "Ag", "relative_intensity": null, "raman_active": true, "kinetic_energy": "Pb 76%"}, {"frequency_cm-1": 39, "symmetry": "B1u (∥ c)", "relative_intensity": 1, "raman_active": false, "kinetic_energy": "Pb 98%"}, {"frequency_cm-1": 45, "symmetry": "B3u (∥ a)", "relative_intensity": 12, "raman_active": false, "kinetic_energy": "Pb 51%, Y 20%, S 16%"}, {"frequency_cm-1": 47, "symmetry": "B2g", "relative_intensity": null, "raman_active": true, "kinetic_energy": "Pb 91%"}, {"frequency_cm-1": 47, "symmetry": "Ag", "relative_intensity": null, "raman_active": true, "kinetic_energy": "Y 40%, S 27%, Cu 25%"}, {"frequency_cm-1": 51, "symmetry": "Ag", "relative_intensity": null, "raman_active": true, "kinetic_energy": "Pb 90%"}, {"frequency_cm-1": 57, "symmetry": "B1g", "relative_intensity": null, "raman_active": true, "kinetic_energy": "Y 38%, Cu 35%, S 26%"}, {"frequency_cm-1": 61, "symmetry": "B2g", "relative_intensity": null, "raman_active": true, "kinetic_energy": "Pb 96%"}, {"frequency_cm-1": 71, "symmetry": "B3u (∥ a)", "relative_intensity": 2, "raman_active": false, "kinetic_energy": "Pb 38%, Cu 37%, S 23%"}, {"frequency_cm-1": 74, "symmetry": "Au", "relative_intensity": null, "raman_active": false, "kinetic_energy": "Cu 46%, Y 33%, S 21%"}, {"frequency_cm-1": 77, "symmetry": "B3g", "relative_intensity": null, "raman_active": true, "kinetic_energy": "Cu 66%, Y 18%, S 15%"}, {"frequency_cm-1": 80, "symmetry": "B1u (∥ c)", "relative_intensity": 31, "raman_active": false, "kinetic_energy": "Pb 49%, Cu 25%, S 23%"}, {"frequency_cm-1": 85, "symmetry": "B2g", "relative_intensity": null, "raman_active": true, "kinetic_energy": "Cu 61%, S 24%"}, {"frequency_cm-1": 85, "symmetry": "Au", "relative_intensity": null, "raman_active": false, "kinetic_energy": "Cu 44%, Y 37%, S 19%"}, {"frequency_cm-1": 88, "symmetry": "B2u (∥ b)", "relative_intensity": 0, "raman_active": false, "kinetic_energy": "Cu 73%, Y 15%"}, {"frequency_cm-1": 88, "symmetry": "B3g", "relative_intensity": null, "raman_active": true, "kinetic_energy": "Y 54%, Cu 23%, S 23%"}, {"frequency_cm-1": 89, "symmetry": "B1g", "relative_intensity": null, "raman_active": true, "kinetic_energy": "Cu 55%, Y 29%, S 16%"}, {"frequency_cm-1": 90, "symmetry": "B3u (∥ a)", "relative_intensity": 2, "raman_active": false, "kinetic_energy": "Pb 39%, Cu 36%, S 16%"}, {"frequency_cm-1": 92, "symmetry": "Ag", "relative_intensity": null, "raman_active": true, "kinetic_energy": "Cu 66%, S 22%"}, {"frequency_cm-1": 96, "symmetry": "B3u (∥ a)", "relative_intensity": 10, "raman_active": false, "kinetic_energy": "Y 44%, S 31%, Pb 22%"}, {"frequency_cm-1": 102, "symmetry": "B1u (∥ c)", "relative_intensity": 4, "raman_active": false, "kinetic_energy": "Cu 63%, S 28%"}, {"frequency_cm-1": 107, "symmetry": "Ag", "relative_intensity": null, "raman_active": true, "kinetic_energy": "Y 40%, S 32%"}, {"frequency_cm-1": 111, "symmetry": "B2g", "relative_intensity": null, "raman_active": true, "kinetic_energy": "Cu 79%, S 16%"}, {"frequency_cm-1": 111, "symmetry": "B1u (∥ c)", "relative_intensity": 2, "raman_active": false, "kinetic_energy": "Cu 55%, Y 29%"}, {"frequency_cm-1": 113, "symmetry": "B2g", "relative_intensity": null, "raman_active": true, "kinetic_energy": "Y 55%, S 22%, Cu 20%"}, {"frequency_cm-1": 127, "symmetry": "B3u (∥ a)", "relative_intensity": 3, "raman_active": false, "kinetic_energy": "Cu 47%, Y 34%, S 18%"}, {"frequency_cm-1": 130, "symmetry": "Ag", "relative_intensity": null, "raman_active": true, "kinetic_energy": "Cu 44%, Y 32%, S 22%"}, {"frequency_cm-1": 165, "symmetry": "B1u (∥ c)", "relative_intensity": 1, "raman_active": false, "kinetic_energy": "Y 84%"}, {"frequency_cm-1": 170, "symmetry": "B2g", "relative_intensity": null, "raman_active": true, "kinetic_energy": "Y 65%, S 26%"}, {"frequency_cm-1": 182, "symmetry": "B2u (∥ b)", "relative_intensity": 100, "raman_active": false, "kinetic_energy": "S 63%, Y 35%"}, {"frequency_cm-1": 184, "symmetry": "B3g", "relative_intensity": null, "raman_active": true, "kinetic_energy": "S 94%"}, {"frequency_cm-1": 191, "symmetry": "Au", "relative_intensity": null, "raman_active": false, "kinetic_energy": "S 83%, Y 17%"}, {"frequency_cm-1": 192, "symmetry": "B3u (∥ a)", "relative_intensity": 85, "raman_active": false, "kinetic_energy": "S 50%, Y 38%"}, {"frequency_cm-1": 197, "symmetry": "B1g", "relative_intensity": null, "raman_active": true, "kinetic_energy": "S 78%, Y 22%"}, {"frequency_cm-1": 199, "symmetry": "Ag", "relative_intensity": null, "raman_active": true, "kinetic_energy": "S 57%, Y 32%"}, {"frequency_cm-1": 204, "symmetry": "Au", "relative_intensity": null, "raman_active": false, "kinetic_energy": "S 89%", "motion": "stretches Cu–S"}, {"frequency_cm-1": 205, "symmetry": "B3g", "relative_intensity": null, "raman_active": true, "kinetic_energy": "S 74%, Y 24%"}, {"frequency_cm-1": 209, "symmetry": "B2u (∥ b)", "relative_intensity": 18, "raman_active": false, "kinetic_energy": "S 94%"}, {"frequency_cm-1": 210, "symmetry": "B1g", "relative_intensity": null, "raman_active": true, "kinetic_energy": "S 87%", "motion": "stretches Cu–S"}, {"frequency_cm-1": 210, "symmetry": "B2g", "relative_intensity": null, "raman_active": true, "kinetic_energy": "S 69%, Y 24%"}, {"frequency_cm-1": 212, "symmetry": "B1u (∥ c)", "relative_intensity": 0, "raman_active": false, "kinetic_energy": "S 91%"}, {"frequency_cm-1": 212, "symmetry": "Ag", "relative_intensity": null, "raman_active": true, "kinetic_energy": "S 83%", "motion": "stretches Cu–S"}, {"frequency_cm-1": 214, "symmetry": "B3u (∥ a)", "relative_intensity": 0, "raman_active": false, "kinetic_energy": "S 75%, Cu 21%", "motion": "stretches Cu–S"}, {"frequency_cm-1": 217, "symmetry": "Au", "relative_intensity": null, "raman_active": false, "kinetic_energy": "S 87%"}, {"frequency_cm-1": 218, "symmetry": "B1u (∥ c)", "relative_intensity": 66, "raman_active": false, "kinetic_energy": "S 58%, Y 31%"}, {"frequency_cm-1": 218, "symmetry": "B1g", "relative_intensity": null, "raman_active": true, "kinetic_energy": "S 92%"}, {"frequency_cm-1": 221, "symmetry": "B2g", "relative_intensity": null, "raman_active": true, "kinetic_energy": "S 88%"}, {"frequency_cm-1": 226, "symmetry": "B2u (∥ b)", "relative_intensity": 4, "raman_active": false, "kinetic_energy": "S 91%", "motion": "stretches Cu–S"}, {"frequency_cm-1": 227, "symmetry": "B3g", "relative_intensity": null, "raman_active": true, "kinetic_energy": "S 94%", "motion": "stretches Cu–S"}, {"frequency_cm-1": 238, "symmetry": "Ag", "relative_intensity": null, "raman_active": true, "kinetic_energy": "S 74%, Y 23%"}, {"frequency_cm-1": 239, "symmetry": "B3u (∥ a)", "relative_intensity": 11, "raman_active": false, "kinetic_energy": "S 71%, Y 21%"}, {"frequency_cm-1": 241, "symmetry": "B1u (∥ c)", "relative_intensity": 0, "raman_active": false, "kinetic_energy": "S 85%", "motion": "stretches Cu–S"}, {"frequency_cm-1": 254, "symmetry": "Ag", "relative_intensity": null, "raman_active": true, "kinetic_energy": "S 94%"}, {"frequency_cm-1": 257, "symmetry": "B2g", "relative_intensity": null, "raman_active": true, "kinetic_energy": "S 86%", "motion": "stretches Cu–S"}, {"frequency_cm-1": 262, "symmetry": "B3u (∥ a)", "relative_intensity": 5, "raman_active": false, "kinetic_energy": "S 90%"}, {"frequency_cm-1": 271, "symmetry": "B1u (∥ c)", "relative_intensity": 7, "raman_active": false, "kinetic_energy": "S 88%", "motion": "stretches Cu–S"}, {"frequency_cm-1": 273, "symmetry": "B2g", "relative_intensity": null, "raman_active": true, "kinetic_energy": "S 92%"}, {"frequency_cm-1": 277, "symmetry": "Ag", "relative_intensity": null, "raman_active": true, "kinetic_energy": "S 84%", "motion": "stretches Cu–S"}, {"frequency_cm-1": 277, "symmetry": "B1u (∥ c)", "relative_intensity": 3, "raman_active": false, "kinetic_energy": "S 78%, Y 18%"}, {"frequency_cm-1": 278, "symmetry": "B3u (∥ a)", "relative_intensity": 4, "raman_active": false, "kinetic_energy": "S 94%"}, {"frequency_cm-1": 287, "symmetry": "B3u (∥ a)", "relative_intensity": 0, "raman_active": false, "kinetic_energy": "S 95%"}, {"frequency_cm-1": 293, "symmetry": "Ag", "relative_intensity": null, "raman_active": true, "kinetic_energy": "S 97%"}, {"frequency_cm-1": 293, "symmetry": "B2g", "relative_intensity": null, "raman_active": true, "kinetic_energy": "S 96%"}, {"frequency_cm-1": 293, "symmetry": "B1u (∥ c)", "relative_intensity": 1, "raman_active": false, "kinetic_energy": "S 98%"}, {"frequency_cm-1": 301, "symmetry": "B2g", "relative_intensity": null, "raman_active": true, "kinetic_energy": "S 77%, Y 17%"}]}, "structure": {"cell": {"a": 10.284, "b": 3.919, "c": 12.97}, "sites": [["Pb", "4c", 0.2187, 0.25, -0.0005], ["Y", "4c", 0.4801, 0.25, 0.2399], ["Cu", "4c", 0.2672, 0.25, 0.7213], ["S", "4c", 0.0947, 0.25, 0.6082], ["S", "4c", 0.2347, 0.25, 0.3256], ["S", "4c", 0.4532, 0.25, 0.6189]], "relaxed_in": "r²SCAN", "starting_structure": "a calculated one from the Materials Project"}, "ground_state": {"method": "r²SCAN", "program": "dft", "energy_above_hull_meV_per_atom": 0, "magnetic_order": "none"}, "notes_on_the_results": {"notes": ["The second strongest line, at 192 cm⁻¹, is 85% as strong as the strongest, so a small error could make them change places.", "The Born charges, as means over directions and each element's atoms, are 4.22 for Pb, 4.00 for Y, 0.50 for Cu and −2.91 for S. A line's dipole needn't follow from the mean Born charges, since their principal values run from 3.02 to 4.75 for Y, from 0.14 to 0.76 for Cu and from −3.62 to −1.52 for S.", "The polar mode at 20 cm⁻¹ is so soft that a small error in the forces would move it far.", "The lowest vibration at Γ, at 13 cm⁻¹, is too near zero to tell whether the crystal would distort."]}, "run_times": {"this_property": ["r²SCAN DFPT Γ-point phonons, permittivity and Born charges with their ground state (24 atoms, 40 k-points, further k-points of its own for the field's response): 2.7 min on 16 vCPUs (AMD EPYC).", "r²SCAN DFPT Γ-point phonons with their ground state (24 atoms, 144 k-points): 4.2 min on 16 vCPUs (AMD EPYC).", "Together these used 1.8 vCPU-hours."]}}